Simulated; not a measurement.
{"formula": "Ra2CmO4", "space_group": "Pbam", "property": "magnetic ground state among collinear orders", "method": {"name": "r²SCAN", "program": "dft", "known_error": "On compounds of Ce, Yb and the actinides in our tests, it told rightly whether a magnet has a net moment or is an antiferromagnet in 29 of 41, and gave moments to 30 of 43 that have no magnetic order."}, "notes": ["The moments are spins alone, and a site's is that within a sphere whose radius is about 0.4 of its atom's shortest bond.", "A label such as O2 counts that element's sites, in the structure's order.", "The values with spin–orbit coupling rest on a further run, with no atom moved and the spins started along c. All the others leave it out.", "Nearly all the compounds of Cm and Ra from which the hull is built are copies of like elements' compounds, so a missing competing phase is likelier than usual.", "A partly filled 5f shell has several states in r²SCAN, and a calculation can end in one that is up to 0.1 eV per atom above the lowest, with another gap and another ranking of the magnetic orders.", "The moments on curium are the spins alone, without the orbital moment, which opposes the spin and is usually as large or larger. The real moments on curium, and their order, may be quite different, or they may vanish.", "r²SCAN puts the filled 5f levels of curium too high and the empty ones too low, so the real gap may be much wider than r²SCAN's, as it was by 1.5 to 2 eV in our tests of three dioxides."], "caution": "Some of these results are doubtful; see the notes after them.", "values": {"magnetic_order": "antiferromagnetic", "kind_of_order_is_decided_in_this_method": true, "net_moment_μB_per_formula_unit": 0.0, "site_moments_μB": {"Cm": [5.55, -5.55], "O2": [0.14, -0.14]}, "with_spin_orbit": {"sizes_of_spin_moments_μB": {"Cm": 5.31}}, "without_it_on_the_same_k_points": {"sizes_of_spin_moments_μB": {"Cm": 5.55}}, "list_of_orders": [{"order": "the ground state's order (spins opposed in all of the Cm–Cm pairs at 3.76 Å, all at 6.38 Å and none at 6.69 Å)", "energy_meV_per_magnetic_atom": -12.5}, {"order": "spins opposed in all of the Cm–Cm pairs at 3.76 Å, half at 6.38 Å and none at 6.69 Å", "energy_meV_per_magnetic_atom": -11.4}, {"order": "spins opposed in all of the Cm–Cm pairs at 3.76 Å, none at 6.38 Å and none at 6.69 Å", "energy_meV_per_magnetic_atom": -10.2}, {"order": "spins opposed in all of the Cm–Cm pairs at 3.76 Å, half at 6.38 Å and all at 6.69 Å", "energy_meV_per_magnetic_atom": -10.1}, {"order": "parallel spins", "energy_meV_per_magnetic_atom": 0}]}, "structure": {"cell": {"a": 6.689, "b": 10.877, "c": 3.758}, "sites": [["Ra", "4g", 0.0646, 0.3249, 0], ["Cm", "2b", 0, 0, 0.5], ["O", "4g", 0.2107, 0.0487, 0], ["O", "4h", 0.1267, 0.8231, 0.5]], "relaxed_in": "r²SCAN", "starting_structure": "a guess, made by putting other elements into another crystal's structure, with its cell estimated from like compounds, by learned potentials and a fit to DFT's volumes"}, "ground_state": {"method": "r²SCAN", "program": "dft", "energy_above_hull_meV_per_atom": 66}, "notes_on_the_results": {"notes": ["By their coarse meshes of k-points, the list's energies can be several meV off.", "Another structure of this formula, one built by analogy with a form of Ba₂GdO₄, in space group I4/mmm, lies 55 meV per atom below the crystal.", "Spins are opposed in all of the Cm–Cm pairs at 3.76 Å.", "This is the lowest state found from eight collinear starts. The list's distances and energies, per Cm, are from rougher runs with fewer k-points, on the structure relaxed from parallel spins. With the two compared states relaxed and with the full k-points, this state lies 12.7 meV per Cm below parallel spins. The list leaves out further states, from +2.5 up.", "The ground state's band edges weren't searched for again with spin–orbit coupling, so its gap with that may be too wide."]}}